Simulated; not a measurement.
{"formula": "Ti2Rh2SbAs", "space_group": "Pm", "property": "self-trapping of a carrier as a small polaron", "of": {"carrier": "hole"}, "method": {"name": "r²SCAN supercell at one k-point, searched from several distortions in PBEsol, with the carrier's self-interaction avoided by taking its energy from an orbital of the distorted, neutral cell and its forces from a run with a twentieth of it", "program": "VASP 6.6.1, with our DFT code for the permittivities", "known_error": "In 34 cases in oxides and halides, of which only three were free holes, it agreed with measurement on whether a carrier traps itself."}, "notes": ["A starting distortion around a single atom was calculated for Ti and Sb, and for no other element.", "Only a few of the crystal's bonds and sites were distorted, so a trap elsewhere isn't ruled out.", "The values leave out spin–orbit coupling."], "caution": "The crystal's structure or ground state is in some doubt; see the notes after the results.", "structure": {"cell": {"a": 10.365, "b": 4.228, "c": 10.377, "beta": 109.5}, "sites": [["Ti", "1a", 0, 0, 0], ["Ti", "1a", 0.242, 0, 0.7521], ["Ti", "1a", 0.4932, 0, 0.4865], ["Ti", "1a", 0.7484, 0, 0.2462], ["Ti", "1b", 0.1203, 0.5, 0.363], ["Ti", "1b", 0.3678, 0.5, 0.1224], ["Ti", "1b", 0.6268, 0.5, 0.8768], ["Ti", "1b", 0.8684, 0.5, 0.6208], ["Rh", "1a", 0.2417, 0, 0.9986], ["Rh", "1a", 0.4967, 0, 0.7472], ["Rh", "1a", 0.7386, 0, 0.4892], ["Rh", "1a", 0.9984, 0, 0.2416], ["Rh", "1b", 0.1186, 0.5, 0.6287], ["Rh", "1b", 0.3684, 0.5, 0.3623], ["Rh", "1b", 0.6286, 0.5, 0.1279], ["Rh", "1b", 0.8779, 0.5, 0.8781], ["Sb", "1a", 0.4963, 0, 0.9988], ["Sb", "1a", 0.7474, 0, 0.7461], ["Sb", "1a", 0.9955, 0, 0.4949], ["Sb", "1b", 0.3691, 0.5, 0.6189], ["As", "1a", 0.2455, 0, 0.2447], ["As", "1b", 0.1212, 0.5, 0.8745], ["As", "1b", 0.6196, 0.5, 0.3692], ["As", "1b", 0.8733, 0.5, 0.1222]], "relaxed_in": "r²SCAN", "starting_structure": "a calculated one from the Open Quantum Materials Database"}, "values": {"trapping_energy_eV": 0.0}, "ground_state": {"method": "r²SCAN", "program": "our DFT code", "energy_above_hull_meV_per_atom": 18, "magnetic_order": "none"}, "notes_on_the_results": {"notes": ["The supercell has 72 atoms, and its images lie 10.4 Å apart. In that cell, at one mean-value k-point, away from Γ, VASP relaxed three starting distortions with PBEsol, in which none bound the hole, and then the likeliest of them with r²SCAN. In r²SCAN, at that k-point, the undistorted cell's highest filled orbital is 72% on Ti, 20% on Rh and 6% on Sb, counting only what lies within spheres about the atoms.", "No self-trapped hole was found. From the likeliest starting structure it spread too far to count as localised in both functionals, even when the forces that it exerts on the atoms were artificially increased. So the trapping energy is given as 0. A large polaron, wider than the cell, isn't ruled out.", "The remaining notes are on the crystal's structure and ground state.", "Without spin–orbit coupling, a narrow gap in r²SCAN of a compound of Sb, Te, Hg or Tl can be too wide as well as too narrow."]}, "run_times": {"this_property": ["Our DFT code, r²SCAN single point (24 atoms, 24 k-points): 48 s on 4 vCPUs (Intel Xeon).", "Our DFT code, r²SCAN DFPT Γ-point phonons, permittivity and Born charges with their ground state (24 atoms, 60 k-points, further k-points of its own for the field's response): 14 min on 16 vCPUs (Intel Xeon)."]}}